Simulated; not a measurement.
{"formula": "Ba3Fe2Ge4O14", "space_group": "C2", "property": "piezoelectric response", "method": {"name": "r²SCAN+U (U = 2.5 eV on Fe), from the Berry phases and stresses of strained cells, the Born charges and the vibrations at Γ, at 0 K, with those charges from Berry phases, and with the electronic permittivity in HSE06, in its magnetic order", "program": "dft", "known_error": "In our tests of r²SCAN on three crystals like wurtzite, d₃₃ was 2 to 20% from the measured one, and a soft crystal's coefficients, or those whose electrons' and atoms' parts largely cancel, can be much further off; none of those tests was on a magnet."}, "notes": ["Perturbation theory here doesn't take r²SCAN with spin, so the electronic permittivity, on which k² and g rest in part, is HSE06's. In our tests HSE06's electronic permittivity was 5% below the measured one in MnO, and 7 to 25% below PBEsol+U's in four oxides.", "The coefficients are the independent ones of one domain, in Voigt's notation, with x along a and y in the plane of a and b. e is for a held strain, and d for a free crystal. Both change sign in the inverted crystal.", "The remaining notes are on the crystal's structure and ground state.", "In our tests on oxides, the gap in r²SCAN with a U missed measured ones by 0.5 eV on average, and was about as often too wide as too narrow.", "r²SCAN+U can choose the wrong magnetic order, or give one to a crystal that really has none."], "structure": {"cell": {"a": 14.935, "b": 8.477, "c": 5.266, "beta": 90.91}, "sites": [["Ba", "2a", 0, 0, 0], ["Ba", "4c", 0.2066, 0.6417, 0.9925], ["Fe", "2a", 0, 0.4354, 0], ["Fe", "2b", 0, 0.6655, 0.5], ["Ge", "4c", 0.1238, 0.3109, 0.4878], ["Ge", "4c", 0.168, 0.9341, 0.5091], ["O", "4c", 0.055, 0.259, 0.2347], ["O", "4c", 0.0588, 0.5869, 0.2225], ["O", "4c", 0.0866, 0.8173, 0.6517], ["O", "4c", 0.1047, 0.438, 0.737], ["O", "4c", 0.1547, 0.1263, 0.6435], ["O", "4c", 0.1701, 0.9327, 0.1854], ["O", "4c", 0.2286, 0.3714, 0.345]], "relaxed_in": "r²SCAN+U (U = 2.5 eV on Fe)", "starting_structure": "a calculated one from the Materials Project"}, "values": {"largest_longitudinal_e_C_per_m2": 1.1, "largest_longitudinal_d_pC_per_N": 28.9, "largest_shear_d_pC_per_N": 42.2, "size_of_hydrostatic_d_pC_per_N": 6.3, "largest_longitudinal_g_mV_m_per_N": 182, "largest_thickness_coupling_k2_percent": 9.0, "largest_shear_thickness_coupling_k2_percent": 22.0, "largest_clamped_film_e31f_C_per_m2": 1.59, "largest_harvesting_figure_GPa": 20.4, "e_C_per_m2": {"e14": -0.03, "e16": -0.22, "e21": -0.45, "e22": 1.1, "e23": -0.15, "e25": 0.35, "e34": 0.07, "e36": 0.47}, "d_pC_per_N": {"d14": -1.7, "d16": -7.7, "d21": -12.8, "d22": 28.9, "d23": -9.8, "d25": 22.3, "d34": 3.8, "d36": 16.2}, "elastic_constants_GPa": {"C11": 145, "C12": 66.6, "C13": 67.8, "C22": 110, "C23": 76.9, "C33": 160, "C44": 50.1, "C55": 47.8, "C66": 30.6, "C15": 6.5, "C25": -20.9, "C35": 2.9, "C46": -7.2}}, "ground_state": {"method": "r²SCAN+U", "program": "dft", "energy_above_hull_meV_per_atom": 4, "magnetic_order": "ferrimagnetic"}, "notes_on_the_results": {"notes": ["The longitudinal e is largest in size along b, at +1.10 C/m². Of that, −0.14 comes from the electrons with the atoms held, and +1.24 from the atoms' shifts, to which the vibration at 78 cm⁻¹ (40% Ba, 33% O and 21% Ge, by kinetic energy) gives +0.86.", "A plate's most nearly longitudinal thickness vibration has a coupling k² of up to 9.0%, with the plate's normal along b. Along it, the static permittivity with the cell held is 12.7, and the stiffness against stretching is 110 GPa. A shear thickness vibration's k² is up to 22.0%, with the normal along (x, y, z) = (−0.37, 0.85, 0.37). Its motion is along (x, y, z) = (0.60, 0.64, −0.49), with an e of 0.80 C/m² in size and a stiffness at zero field of 20.8 GPa. The static permittivity along that normal is 12.4.", "In a film that its substrate holds in the plane, the transverse coefficient e₃₁,f, which is the charge on its faces for a stretch in the plane, is up to 1.59 C/m² in size, with the film's normal along b. With that normal, e₃₁,f is −1.59 C/m² for a stretch along (x, y, z) = (0.76, 0.00, −0.64), against −0.45 for one across that. Of the −1.59, +0.25 comes from the electrons with the atoms held, and −1.84 from the atoms' shifts, to which the vibration at 78 cm⁻¹ (40% Ba, 33% O and 21% Ge, by kinetic energy) gives −1.03. The harvesting figure e₃₁,f²/ε is up to 20.4 GPa, with the normal along b, where the film's relative permittivity is 13.9.", "In size, the largest longitudinal d is 28.9 pC/N, along b. The largest voltage coefficient g of a plate with electrodes on its faces, which is d over the free crystal's permittivity, both along its normal, is 182 mV m/N, along b. The largest shear coefficient of any cut is 42.2 pC/N in size, with the field along (x, y, z) = (−0.38, 0.83, 0.41), and the shear in a plane that contains the field. The hydrostatic coefficient, which is the polarisation that an equal pressure on all sides gives, is 6.3 pC/N in size. For a field along the polar axis, in whichever sense gives the larger result, the least of the three principal strain coefficients is −22.5 pC/N.", "For comparison, the crystal was relaxed again and calculated wholly in PBEsol, with a U of 3.5 eV on Fe. Its volume there is 1.3% smaller. Its gap on the k-mesh is then 1.97 eV. That gives a largest longitudinal e of 1.00 C/m² and d of 31.2 pC/N. That relaxation, and any run in PBEsol with phonons or Berry phases, count in this record's times, but not in its values."]}, "run_times": {"this_property": ["r²SCAN+U finite-difference Γ-point phonons with their ground state (23 atoms, 48 k-points, spin-polarised): 13 min on 16 vCPUs (AMD EPYC).", "r²SCAN+U single point with Berry-phase polarisation, 79 runs (23 atoms, spin-polarised): from 16 s (45 k-points) to 59 s (96 k-points) on 16 vCPUs, summing to 43 min.", "HSE06 single point (23 atoms, 18 k-points, spin-polarised): 50 s on 16 vCPUs (AMD EPYC).", "HSE06 DFPT permittivity and Born charges with their ground state (23 atoms, 18 k-points, further k-points of its own for the field's response, spin-polarised): 8.8 min on 32 vCPUs (Intel Xeon).", "PBEsol+U single point, 2 runs (23 atoms, spin-polarised): 26 s (32 k-points) and 45 s (120 k-points) on 4 vCPUs.", "PBEsol+U relaxation (23 atoms, 32 k-points, spin-polarised, 6 steps): 63 s on 4 vCPUs (Intel Xeon 6975P-C).", "PBEsol+U single point with band energies, 2 runs (23 atoms, 120 k-points, spin-polarised): 1.8 min (bands at 11 k-points) and 2.4 min (bands at 77 k-points) on 4 vCPUs (Intel Xeon 6975P-C).", "PBEsol+U DFPT Γ-point phonons, permittivity and Born charges with their ground state (23 atoms, 48 k-points, further k-points of its own for the field's response, spin-polarised): 3.0 min on 16 vCPUs (AMD EPYC).", "PBEsol+U single point with Berry-phase polarisation, 5 runs (23 atoms, 45 k-points, spin-polarised): 31 to 33 s each on 4 vCPUs (AMD EPYC), summing to 2.7 min.", "PBEsol+U single point with Berry-phase polarisation, 4 runs (23 atoms, 45 k-points, spin-polarised): 14 to 21 s each on 16 vCPUs (AMD EPYC), summing to 68 s.", "Together these used 22 vCPU-hours."]}}